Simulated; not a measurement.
{"formula": "CrPd3Au4", "space_group": "Immm", "property": "Bader charges", "method": {"name": "r²SCAN, with Bader's analysis of the density", "program": "our DFT code", "known_error": "In our tests on over 100 crystals, our DFT code's and VASP's mean charges of an element differed by 0.01 e in the median, and by about 0.3 e at most, in perchlorates, where our DFT code's match a calculation with all the electrons."}, "notes": ["Sites are numbered by element in the order of the structure's list, and are given only where an element's atoms differ by 0.05 e or more.", "A Bader charge is not an oxidation state: in a salt it's usually smaller, and in an alloy it also counts how the atoms share the space.", "Our own script averages the atoms' charges, and gives any maximum of the density on a bond between two like atoms of a non-metal or metalloid to those atoms.", "Electrons between the atoms, as in an electride, count as an atom's unless the density has a maximum there.", "The values leave out spin–orbit coupling.", "The remaining notes are on the crystal's structure and ground state.", "r²SCAN puts the magnetic metals Cr, Fe and Co too low in energy beside many of their compounds, so one that has been made can seem unstable, most of all where that element is among its competing phases.", "r²SCAN can give a metal moments that are too large, or that the real one lacks, and can choose the wrong order."], "values": {"mean_charges_e": {"Cr": 1.04, "Pd": -0.14, "Au": -0.16}, "charges_of_unlike_sites_e": {"Pd1": -0.21, "Pd2": -0.1, "Au1": -0.04, "Au2": -0.27}, "mean_basin_volumes_Å3": {"Cr": 10.9, "Pd": 15.9, "Au": 17.6}}, "structure": {"cell": {"a": 3.961, "b": 4.026, "c": 16.22}, "sites": [["Cr", "2a", 0, 0, 0], ["Pd", "2c", 0.5, 0.5, 0], ["Pd", "4j", 0.5, 0, 0.1209], ["Au", "4i", 0, 0, 0.2513], ["Au", "4j", 0.5, 0, 0.3802]], "relaxed_in": "r²SCAN", "starting_structure": "a guess, made by putting other elements into another crystal's structure, and relaxing or resizing it with learned potentials"}, "ground_state": {"method": "r²SCAN", "program": "our DFT code", "energy_above_hull_meV_per_atom": 3, "magnetic_order": "antiferromagnetic"}, "run_times": {"this_property": ["Our DFT code, r²SCAN single point with Bader charges (16 atoms, 324 k-points, spin-polarised): 94 s on 16 vCPUs (AMD EPYC)."]}}